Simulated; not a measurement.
{"series": "Permittivity and gap: anatase TiO₂ with n times 1 Sc for Ti and 1 F for O, in the lowest arrangement found, stress-free", "what_changes": "the share", "about": "These values are gathered from the members' own records, and the series may have further members that aren't given here. A pair of members is compared in the methods that have both. The methods disagree on it if two put it in opposite orders, each by more than any stated margin, and it's otherwise too close to tell if one is within that margin. Signs are counted likewise. A percentage is null where the mean size is within the margin. Agreement between methods doesn't show that they're right.", "quantities": [{"quantity": "1000 over the mean static permittivity", "methods_and_checks": [{"for": ["n = 0"], "about": "DFT in VASP at 0 K, in small ordered cells, from structures that the learned potential PET-MAD proposed. Each functional has its own relaxations. A ferroelectric cell's permittivity is that of one frozen domain. So a dopant or strain that makes it more polar can lower it here, and yet raise it at room temperature, by bringing the Curie point nearer. No such permittivity has a check against measurements. Of the checks against measurements that bear on such cells, r²SCAN+rVV10 passed 1 and missed 2, as the members' records say."}, {"for": ["n = 1 in 16 formula units, Ti₁₅ScO₃₁F", "n = 1 in 8 formula units, Ti₇ScO₁₅F", "n = 2 in 8 formula units, Ti₆Sc₂O₁₄F₂"], "about": "DFT in VASP at 0 K, in small ordered cells, from structures that the learned potential PET-MAD proposed. Each functional has its own relaxations. A ferroelectric cell's permittivity is that of one frozen domain. So a dopant or strain that makes it more polar can lower it here, and yet raise it at room temperature, by bringing the Curie point nearer. No such permittivity has a check against measurements. Of the checks against measurements that bear on such cells, r²SCAN+rVV10 passed 1 and missed 3, as the members' records say. It missed the check of changes with doping and alloying. A doped cell is one arrangement in one shape of cell, either of which can decide the sign of a change."}], "members": [{"member": "n = 0", "r²SCAN+rVV10": 21.0, "PBEsol": 19.3, "LDA": 22.4}, {"member": "n = 1 in 16 formula units, Ti₁₅ScO₃₁F", "note": "By formal charges, its ions' shifts give a polarisation in µC/cm² of 1.6 in r²SCAN+rVV10, 1.7 in PBEsol and 1.5 in the LDA.", "r²SCAN+rVV10": 20.8, "PBEsol": 18.6, "LDA": 23.0}, {"member": "n = 1 in 8 formula units, Ti₇ScO₁₅F", "note": "By formal charges, its ions' shifts give a polarisation in µC/cm² of 4.3 in r²SCAN+rVV10, 4.4 in PBEsol and 3.9 in the LDA.", "r²SCAN+rVV10": 21.7, "PBEsol": 19.6, "LDA": 24.4}, {"member": "n = 2 in 8 formula units, Ti₆Sc₂O₁₄F₂", "r²SCAN+rVV10": 30.6, "PBEsol": 29.4, "LDA": 33.3}], "agreement": {"margin": 0.4, "all methods": {"on_each_member's_sign": {"agree": 4, "disagree": 0}, "on_each_pair's_order": {"agree": 4, "disagree": 1, "too_close_to_tell": 1}}, "PBEsol against r²SCAN+rVV10": {"on_each_member's_sign": {"agree": 4, "disagree": 0}, "on_each_pair's_order": {"agree": 4, "disagree": 0, "too_close_to_tell": 2}, "mean_difference": -1.8, "mean_absolute_difference_as_percent_of_the_mean_size": 7.7, "mean_absolute_difference_in_changes_between_members_as_percent_of_their_mean_size": 11.3}, "LDA against r²SCAN+rVV10": {"on_each_member's_sign": {"agree": 4, "disagree": 0}, "on_each_pair's_order": {"agree": 5, "disagree": 0, "too_close_to_tell": 1}, "mean_difference": 2.25, "mean_absolute_difference_as_percent_of_the_mean_size": 9.6, "mean_absolute_difference_in_changes_between_members_as_percent_of_their_mean_size": 14.6}}}, {"quantity": "the permittivity between fields of ±1 MV/cm along the most polarisable axis", "methods_and_checks": [{"for": ["n = 0"], "about": "DFT in VASP at 0 K, in small ordered cells, from structures that the learned potential PET-MAD proposed. Each functional has its own relaxations. Of the checks against measurements that bear on such cells, r²SCAN+rVV10 passed none and missed 1, as the members' records say."}, {"for": ["n = 1 in 16 formula units, Ti₁₅ScO₃₁F", "n = 1 in 8 formula units, Ti₇ScO₁₅F", "n = 2 in 8 formula units, Ti₆Sc₂O₁₄F₂"], "about": "DFT in VASP at 0 K, in small ordered cells, from structures that the learned potential PET-MAD proposed. Each functional has its own relaxations. Of the checks against measurements that bear on such cells, r²SCAN+rVV10 passed none and missed 1, as the members' records say. A doped cell is one arrangement in one shape of cell, either of which can decide the sign of a change."}], "members": [{"member": "n = 0", "r²SCAN+rVV10": 57.3, "PBEsol": 62.6, "LDA": 53.1}, {"member": "n = 1 in 16 formula units, Ti₁₅ScO₃₁F", "r²SCAN+rVV10": 64.3, "PBEsol": 71.4, "LDA": 56.7}, {"member": "n = 1 in 8 formula units, Ti₇ScO₁₅F", "r²SCAN+rVV10": 66.3, "PBEsol": 72.9, "LDA": 56.7}, {"member": "n = 2 in 8 formula units, Ti₆Sc₂O₁₄F₂", "r²SCAN+rVV10": 41.1, "PBEsol": 43.3, "LDA": 37.7}], "agreement": {"margin": 1.7, "all methods": {"on_each_member's_sign": {"agree": 4, "disagree": 0}, "on_each_pair's_order": {"agree": 5, "disagree": 0, "too_close_to_tell": 1}}, "PBEsol against r²SCAN+rVV10": {"on_each_member's_sign": {"agree": 4, "disagree": 0}, "on_each_pair's_order": {"agree": 5, "disagree": 0, "too_close_to_tell": 1}, "mean_difference": 5.3, "mean_absolute_difference_as_percent_of_the_mean_size": 9.3, "mean_absolute_difference_in_changes_between_members_as_percent_of_their_mean_size": 19.4}, "LDA against r²SCAN+rVV10": {"on_each_member's_sign": {"agree": 4, "disagree": 0}, "on_each_pair's_order": {"agree": 5, "disagree": 0, "too_close_to_tell": 1}, "mean_difference": -6.2, "mean_absolute_difference_as_percent_of_the_mean_size": 10.8, "mean_absolute_difference_in_changes_between_members_as_percent_of_their_mean_size": 26.6}}}, {"quantity": "the gap, in eV", "methods_and_checks": [{"for": ["n = 0"], "about": "DFT in VASP at 0 K, in small ordered cells, from structures that the learned potential PET-MAD proposed. Each functional has its own relaxations, but for the hybrids and any G₀W₀, which are on the r²SCAN+rVV10 structures. Of the checks against measurements that bear on such cells, HSE06 passed 1 and missed none, as the members' records say."}, {"for": ["n = 1 in 16 formula units, Ti₁₅ScO₃₁F", "n = 1 in 8 formula units, Ti₇ScO₁₅F", "n = 2 in 8 formula units, Ti₆Sc₂O₁₄F₂"], "about": "DFT in VASP at 0 K, in small ordered cells, from structures that the learned potential PET-MAD proposed. Each functional has its own relaxations, but for the hybrids and any G₀W₀, which are on the r²SCAN+rVV10 structures. Of the checks against measurements that bear on such cells, HSE06 passed 1 and missed none, as the members' records say. A doped cell is one arrangement in one shape of cell, either of which can decide the sign of a change."}], "members": [{"member": "n = 0", "r²SCAN+rVV10": 2.55, "PBEsol": 2.14, "LDA": 2.11, "HSE06": 3.69, "dielectric-dependent hybrid": 3.5, "G₀W₀": 3.91}, {"member": "n = 1 in 16 formula units, Ti₁₅ScO₃₁F", "r²SCAN+rVV10": 2.58, "PBEsol": 2.18, "LDA": 2.15, "HSE06": 3.73, "dielectric-dependent hybrid": 3.61}, {"member": "n = 1 in 8 formula units, Ti₇ScO₁₅F", "r²SCAN+rVV10": 2.53, "PBEsol": 2.15, "LDA": 2.11, "HSE06": 3.7, "dielectric-dependent hybrid": 3.66}, {"member": "n = 2 in 8 formula units, Ti₆Sc₂O₁₄F₂", "r²SCAN+rVV10": 2.72, "PBEsol": 2.35, "LDA": 2.3, "HSE06": 3.89, "dielectric-dependent hybrid": 4.05}], "agreement": {"margin": 0.02, "all methods": {"on_each_member's_sign": {"agree": 4, "disagree": 0}, "on_each_pair's_order": {"agree": 4, "disagree": 1, "too_close_to_tell": 1}}, "PBEsol against r²SCAN+rVV10": {"on_each_member's_sign": {"agree": 4, "disagree": 0}, "on_each_pair's_order": {"agree": 5, "disagree": 0, "too_close_to_tell": 1}, "mean_difference": -0.39, "mean_absolute_difference_as_percent_of_the_mean_size": 15.0, "mean_absolute_difference_in_changes_between_members_as_percent_of_their_mean_size": 23.3}, "LDA against r²SCAN+rVV10": {"on_each_member's_sign": {"agree": 4, "disagree": 0}, "on_each_pair's_order": {"agree": 5, "disagree": 0, "too_close_to_tell": 1}, "mean_difference": -0.428, "mean_absolute_difference_as_percent_of_the_mean_size": 16.5, "mean_absolute_difference_in_changes_between_members_as_percent_of_their_mean_size": 11.7}, "HSE06 against r²SCAN+rVV10": {"on_each_member's_sign": {"agree": 4, "disagree": 0}, "on_each_pair's_order": {"agree": 5, "disagree": 0, "too_close_to_tell": 1}, "mean_difference": 1.16, "mean_absolute_difference_as_percent_of_the_mean_size": 44.6, "mean_absolute_difference_in_changes_between_members_as_percent_of_their_mean_size": 18.3}, "dielectric-dependent hybrid against r²SCAN+rVV10": {"on_each_member's_sign": {"agree": 4, "disagree": 0}, "on_each_pair's_order": {"agree": 4, "disagree": 1, "too_close_to_tell": 1}, "mean_difference": 1.11, "mean_absolute_difference_as_percent_of_the_mean_size": 42.8, "mean_absolute_difference_in_changes_between_members_as_percent_of_their_mean_size": 206.7}}}]}